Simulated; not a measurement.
{"formula": "MgTiO3", "space_group": "R-3", "property": "the elastic constants, and the bulk, shear and Young's moduli", "method": {"name": "small strains, starting from the crystal as relaxed in optB86b-vdW", "program": "VASP 6.6.1", "run_in": "optB86b-vdW", "as_run": ["VASP strained the relaxed crystal, in optB86b-vdW."], "in_general": "The cell is strained slightly along each independent direction, its atoms are relaxed, and the elastic constants are read from the stresses, in the ground state's own method and magnetic order. The moduli are Hill's means for a dense polycrystal at 0 K. They say how a perfect crystal gives at first, and nothing of when it yields or breaks. Our DFT code, VASP or ABINIT gives the forces and stresses, and our own scripts fit the constants to them. Outside our DFT code they also relax the atoms, and they correct VASP's stress for its cutoff."}, "notes": ["VASP strained the relaxed crystal, in optB86b-vdW."], "values": {"bulk_modulus_in_GPa": 169, "shear_modulus_in_GPa": 89, "Young's_modulus_in_GPa": 228}, "structure": {"cell": {"a": 5.069, "c": 13.915}, "sites": [["Mg", "6c", 0, 0, 0.1451], ["Ti", "6c", 0, 0, 0.3561], ["O", "18f", 0.0175, 0.3716, 0.92]], "relaxed_in": "optB86b-vdW", "starting_structure": "a measured one from the Crystallography Open Database"}, "notes_on_the_results": {"notes": ["Elastic constants in GPa (atoms relaxed under strains of about 1%, x along a and y in the plane of a and b): C₁₁ = 325, C₁₂ = 137, C₁₃ = 88.5, C₃₃ = 264, C₄₄ = 80.7, C₁₄ = 14.3, C₁₅ = 5.8.", "A polycrystal, by Hill's mean: bulk modulus 169 GPa, shear modulus 89.2 GPa, Young's modulus 228 GPa, Poisson's ratio 0.28."]}, "run_times": {"this_calculation": ["The learned potential PET-OMat, finite-difference Hessian to precondition DFT's relaxation, 4 runs (10 atoms): 9 to 10 s each on 4 vCPUs (Intel Xeon), summing to 39 s.", "VASP, optB86b-vdW relaxation in a fixed cell for the elastic constants, 4 runs (10 atoms, 6×6×6 k-mesh, 3 steps): 4.7 to 5.5 min each on 16 vCPUs (AMD EPYC), summing to 20 min.", "Together these used 5.4 vCPU-hours."]}}